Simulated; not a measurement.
{"formula": "Rb3LiU3Se8", "space_group": "R-3m", "property": "refractive index and optical absorption", "method": {"name": "r²SCAN+rVV10 by independent particles, moved to HSE06's gap, without excitons, local fields, phonons or spin–orbit coupling", "program": "dft", "known_error": "We have no test on magnets, and in our tests on 54 other crystals with direct gaps over 1.2 eV, it missed the refractive index measured below the gap by 3% on average."}, "notes": ["Spin–orbit coupling, which is left out, splits a partly filled f shell, and may change the gap and this spectrum markedly.", "The onsets share the error of HSE06's gap. We have no test on such magnets, and in our tests on four magnetic dioxides of actinides HSE06 missed the measured gap by 0.3 eV on average.", "Coordinates of k are in the reciprocal axes of the conventional cell.", "The remaining notes are on the crystal's structure and ground state.", "A partly filled 5f shell has several states in r²SCAN, and a calculation can end in one that is up to 0.1 eV per atom above the lowest, with another gap and another ranking of the magnetic orders.", "The ground state's moments on uranium are the spins alone, without the orbital moments that spin–orbit coupling brings. The real moments on uranium, and their order, may be quite different, or they may vanish.", "r²SCAN puts the filled 5f levels of uranium too high and the empty ones too low, so the real gap may be much wider than r²SCAN's.", "r²SCAN+rVV10 can choose the wrong magnetic order, or give one to a crystal that really has none."], "caution": "Some of these results are doubtful; see the notes after them.", "values": {"refractive_index_at_long_wavelengths": 2.34, "electronic_permittivity": 5.48, "refractive_index_at_589_nm": 2.84, "refractive_index_at_589_nm_by_polarisation": {"across c": 3.13, "along c": 2.14}, "birefringence_at_long_wavelengths": 0.4, "birefringence_at_589_nm": 0.991, "abbe_number": null, "onset_of_direct_absorption_at_1_per_μm_eV": 2.28, "onset_above_band_gap_eV": 0.04, "onset_of_direct_absorption_at_10_per_μm_eV": 2.32, "direct_absorption_at_589_nm_per_μm": 0, "efficiency_of_an_ideal_solar_cell_0.5_μm_thick_by_direct_absorption_percent": 16.6}, "structure": {"cell": {"a": 8.366, "c": 23.725}, "sites": [["Rb", "9d", 0.5, 0, 0.5], ["Li", "3a", 0, 0, 0], ["U", "9e", 0.5, 0, 0], ["Se", "6c", 0, 0, 0.2664], ["Se", "18h", 0.1608, 0.8392, 0.6028]], "relaxed_in": "r²SCAN+rVV10", "starting_structure": "a calculated one from the Alexandria database"}, "ground_state": {"method": "r²SCAN+rVV10", "program": "dft", "energy_above_hull_meV_per_atom": 34, "magnetic_order": "ferromagnetic", "kind_of_order_is_decided_in_this_method": false}, "notes_on_the_results": {"notes": ["Every transition is moved up by 1.66 eV, which makes the least direct gap 2.27 eV, as in HSE06. The band gap in HSE06 is 2.24 eV, and without phonons nothing is absorbed between the two.", "The transition across r²SCAN+rVV10's least direct gap, at the zone-boundary point k = (0, 0.5, 1), is forbidden or nearly so: its Kane energy 2|p|²/m is under 0.01 eV. The first transition at that point whose mean Kane energy is 1 eV or more lies 2.63 eV higher. But absorption is strong just above that gap, so the transition across the least direct gap doesn't describe the edge.", "Some polarisation reaches 1 per μm at 2.27 eV, and at 2.81 eV all of them do, a spread of 0.54 eV. By axis, it is first reached at 2.27 eV across c and 2.81 eV along c.", "Up to 9 eV, the mean ε₂, smoothed by 0.1 eV, has peaks of 7.7 at 2.4 eV, 1.9 at 3.6 eV and 5.8 at 5.1 eV.", "The mean index doesn't rise from 656 nm to 486, where it is 2.63 and 1.89, so it has no Abbe number.", "Sunlight (AM1.5G) offers 10.0 mA/cm² above the band gap of 2.24 eV, of which a film 500 nm thick on a mirror, with no reflection at its front, absorbs 9.3. With only the radiative loss of a perfect absorber with that gap, a film's efficiency would be 16.6%. That is as uncertain as the absorption near the edge.", "The shift exceeds the gap that it corrects, so the strength of the absorption near the edge is uncertain. Where that absorption is strong, the index is uncertain too, even at long wavelengths. In a magnet one shift for all transitions is crude, and those within an ion's own shell, which colour many such crystals, are missing. With uranium, spin–orbit coupling could lower the edge by anything from almost nothing to about 1.2 eV, and no value from this spectrum is corrected for that. If p, d or f levels of uranium form a band edge, spin–orbit coupling mixes them, which can brighten a weak or forbidden transition, though not one that parity forbids, and can shrink the spread between polarisations. r²SCAN+rVV10 misplaces the f levels of uranium, so the transitions from or to them are unreliable.", "The remaining notes are on the crystal's structure and ground state.", "The magnetic order is undecided, since the lowest states are too close to rank with confidence."]}, "run_times": {"this_property": ["HSE06 single point with band energies, 2 runs (15 atoms, 16 k-points, bands at 4 k-points, spin-polarised): 4.0 to 4.5 min each on 16 vCPUs (AMD EPYC).", "PBEsol+U single point, 2 runs (15 atoms, 9 k-points, spin-polarised): 7 to 38 s each on 4 vCPUs (AMD EPYC).", "PBEsol+U search for the lowest filling of the orbitals (15 atoms, 9 k-points, spin-polarised, light settings): 74 s on 4 vCPUs (AMD EPYC).", "r²SCAN+rVV10 single point with independent-particle optics, 2 runs (15 atoms, 98 k-points, spin-polarised): 52 s (1 k-point for the optics, 61 empty bands) and 4.4 min (119 empty bands, k·p interpolation between the k-points) on 16 vCPUs (AMD EPYC).", "Together these used 3.8 vCPU-hours."]}}